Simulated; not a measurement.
{"formula": "Rb5AgAs2", "space_group": "P6_3/mmc", "property": "band gap under pressure", "method": {"name": "r²SCAN+rVV10, from cells of slightly less and more volume with the shape and atoms relaxed, at 0 K", "program": "dft", "known_error": "In our tests of r²SCAN on nine mostly stiff crystals without moments, the gap's dE/d ln V was on average 1.0 eV from the measured one and its dE/dP 7 meV per GPa, though a soft crystal's error per GPa can be many times that."}, "caution": "Some of these results are doubtful; see the notes after them.", "structure": {"cell": {"a": 5.965, "c": 19.767}, "sites": [["Rb", "2c", "1/3", "2/3", 0.25], ["Rb", "4e", 0, 0, 0.1462], ["Rb", "4f", "1/3", "2/3", 0.0501], ["Ag", "2d", "1/3", "2/3", 0.75], ["As", "4f", "1/3", "2/3", 0.6232]], "relaxed_in": "r²SCAN+rVV10", "starting_structure": "a calculated one, made by putting other elements into a structure from the Materials Project or the Crystallography Open Database and relaxing it with the learned potential PET-OMat"}, "values": {"gap_slope_with_pressure_meV_per_GPa": 98.8, "gap_slope_with_log_volume_eV": -1.68, "least_direct_gap_slope_with_log_volume_eV": -2.4, "hydrostatic_bulk_modulus_GPa": 17.0}, "ground_state": {"method": "r²SCAN+rVV10", "program": "dft", "energy_above_hull_meV_per_atom": 6, "band_gap_eV": 0.4, "magnetic_order": "none"}, "notes_on_the_results": {"notes": ["With 1% less and more volume (steps of 0.01 in ln V), and the shape and atoms relaxed, the pressure changes by +0.17 and −0.17 GPa, which is a bulk modulus of 17.0 GPa. Each 1% of volume changes a by 0.34% and c by 0.31%.", "The r²SCAN+rVV10 gap changes by +17 meV when squeezed and by −17 meV when stretched, so dE/d ln V is −1.68 eV and dE/dP is 98.8 meV per GPa.", "The least direct gap changes by +24 meV when squeezed and by −24 meV when stretched, so its dE/d ln V is −2.40 eV and its dE/dP is 140.9 meV per GPa.", "In this method a strain lowers the structure's energy, so it is mechanically unstable, and these results are for it with its symmetry kept.", "The remaining notes are on the crystal's structure and ground state.", "The crystal lies 6 meV per atom above another structure of this formula, one from Alexandria in space group R-3m.", "In r²SCAN+rVV10, a gap as narrow as this crystal's is often half the real one, or less."]}, "run_times": {"this_property": ["r²SCAN+rVV10 relaxation in a fixed cell, 5 runs (16 atoms, 98 k-points): from 10 s (1 step) to 19 s (4 steps) on 16 vCPUs, summing to 75 s.", "r²SCAN+rVV10 single point with band energies, 3 runs (16 atoms, 54 k-points, bands at 21 k-points): 13 to 17 s each on 16 vCPUs (Intel Xeon), summing to 45 s.", "Together these used 32 vCPU-minutes."]}}